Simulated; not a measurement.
{"formula": "Sc2HfS5", "space_group": "Cmcm", "property": "Seebeck coefficient against doping and temperature", "of": {"carriers": "electrons"}, "method": {"name": "Boltzmann equation at a constant relaxation time, on r²SCAN's bands with spin–orbit coupling", "program": "The DFT code and BoltzTraP2 26.3.1", "known_error": "In our only tests with gaps over 1 eV in r²SCAN, on three oxides and TiCoSb, whose gaps reach 2.2 eV, it fell short of all 14 measured coefficients, typically by a third. Our checks add no k-points between the lines that a note describes, so a value can occasionally be off by several times what they show, above all where many bands cross near an edge, as in a supercell."}, "notes": ["Each mass is that of one parabolic band with as many electrons and the same conductivity or Seebeck coefficient.", "The values without an axis are for grains of all orientations side by side.", "While one sign of carrier conducts, the coefficient depends on how the relaxation time changes with energy, and not on its length. The second set of values has scattering in proportion to the density of states, which in doped crystals missed measurements by more, nearly always falling short, and sometimes had the wrong sign.", "Doping only moves the Fermi level in the static crystal's bands, which is crude at 10²¹ per cm³. Phonon drag and polarons are left out, and whether the crystal can be so doped or so heated isn't calculated.", "The remaining notes are on the crystal's structure and ground state.", "The gap in r²SCAN is typically 20 to 30% too narrow, by our tests."], "values": {"net_doping_per_cm3": [1e+18, 1e+19, 1e+20, 1e+21], "seebeck_coefficient_microvolt_per_K": {"300 K": [-543, -347, -168, -79], "600 K": [-672, -475, -285, -136], "900 K": [-744, -546, -351, -174]}, "seebeck_coefficient_with_scattering_by_density_of_states_microvolt_per_K": {"300 K": [-478, -281, -96, -21], "600 K": [-578, -380, -188, -54], "900 K": [-649, -451, -256, -94]}, "seebeck_coefficient_by_axis_microvolt_per_K": {"a": {"300 K": [-546, -350, -172, -84], "600 K": [-677, -479, -289, -133], "900 K": [-742, -544, -349, -168]}, "b": {"300 K": [-551, -355, -176, -78], "600 K": [-675, -477, -286, -132], "900 K": [-744, -546, -350, -173]}, "c": {"300 K": [-528, -331, -149, -64], "600 K": [-657, -460, -272, -152], "900 K": [-749, -551, -358, -194]}}, "conductivity_over_relaxation_time_1e18_per_ohm_m_s": {"300 K": [0.027, 0.27, 2.4, 14], "600 K": [0.019, 0.19, 1.8, 14], "900 K": [0.015, 0.14, 1.4, 12]}, "conductivity_over_relaxation_time_by_axis_1e18_per_ohm_m_s": {"a": {"300 K": [0.039, 0.38, 3.5, 23], "600 K": [0.027, 0.27, 2.6, 21], "900 K": [0.022, 0.21, 2.1, 18]}, "b": {"300 K": [0.024, 0.24, 2.2, 14], "600 K": [0.017, 0.17, 1.7, 13], "900 K": [0.014, 0.14, 1.3, 11]}, "c": {"300 K": [0.019, 0.19, 1.6, 6.3], "600 K": [0.011, 0.11, 1.0, 7.1], "900 K": [0.0085, 0.085, 0.83, 7.1]}}, "undoped_seebeck_coefficient_microvolt_per_K": {"900 K": 506}, "undoped_seebeck_coefficient_with_scattering_by_density_of_states_microvolt_per_K": {"900 K": 849}, "undoped_seebeck_coefficient_by_axis_microvolt_per_K": {"a": {"900 K": -616}, "b": {"900 K": 139}, "c": {"900 K": 933}}, "undoped_conductivity_over_relaxation_time_1e18_per_ohm_m_s": {"900 K": 0.00017}, "undoped_conductivity_over_relaxation_time_by_axis_1e18_per_ohm_m_s": {"a": {"900 K": 9e-05}, "b": {"900 K": 0.0001}, "c": {"900 K": 0.00032}}, "undoped_carriers_of_each_sign_per_cm3": {"900 K": 3100000000000000.0}, "fermi_level_above_the_conduction_band_bottom_eV": {"300 K": [-0.1, -0.04, 0.03, 0.15], "600 K": [-0.27, -0.15, -0.03, 0.13], "900 K": [-0.48, -0.3, -0.12, 0.09]}, "conductivity_mass_in_electron_masses": {"300 K": [1.0, 1.0, 1.2, 2.0], "600 K": [1.5, 1.5, 1.6, 2.1], "900 K": [1.9, 1.9, 2.0, 2.3]}, "seebeck_mass_in_electron_masses": {"300 K": [1.5, 1.5, 1.6, 2.8], "600 K": [2.0, 2.0, 2.1, 2.7], "900 K": [2.3, 2.3, 2.4, 2.6]}, "highest_power_factor_over_relaxation_time_1e10_W_per_m_K2_s": {"300 K": 9.0, "600 K": 25, "900 K": 37}, "doping_at_that_power_factor_per_cm3": {"300 K": 1e+21, "600 K": 1e+21, "900 K": 1e+21}, "seebeck_coefficient_at_that_power_factor_microvolt_per_K": {"300 K": -79, "600 K": -136, "900 K": -174}, "with_a_coefficient_of_at_least_100_microvolt_per_K": {"highest_power_factor_over_relaxation_time_1e10_W_per_m_K2_s": {"300 K": 7.3}, "doping_at_that_power_factor_per_cm3": {"300 K": 4e+20}, "seebeck_coefficient_at_that_power_factor_microvolt_per_K": {"300 K": -101}}, "gap_of_these_bands_eV": 1.75}, "structure": {"cell": {"a": 5.012, "b": 12.272, "c": 12.311}, "sites": [["Sc", "8f", 0, 0.1458, 0.0545], ["Hf", "4c", 0, 0.7997, 0.25], ["S", "4c", 0, 0.2482, 0.25], ["S", "8f", 0, 0.0474, 0.6216], ["S", "8f", 0, 0.3186, 0.5742]], "relaxed_in": "r²SCAN", "starting_structure": "a calculated one from the Alexandria database"}, "ground_state": {"method": "r²SCAN", "program": "dft", "energy_above_hull_meV_per_atom": 76, "magnetic_order": "none"}, "notes_on_the_results": {"notes": ["The bands have a gap of 1.75 eV, against a gap of 1.76 eV without spin–orbit coupling.", "The sums count the calculated bands' states within 1.2 eV of the band edges, with BoltzTraP2's limit on the Fermi function's argument (fd._FD_XMAX) set to 60. For the second set, our script finds the mean squared velocity at each energy in bins of 0.005 meV, on up to eight randomly shifted k-meshes.", "BoltzTraP2 interpolated the bands from 900 k-points that symmetry leaves distinct, and misses further points near the edges by about 2 meV. The crystal's lattice planes lie up to 12.3 Å apart, so each k-point near a band edge was put on a line of 16 across the zone, at right angles to those planes. As a check, the sums were repeated with lines of half as many, and with a Fourier series that is smoother from one line to the next, each time with other random shifts. That changes the given tables of Seebeck coefficients and conductivities by 1% or less, with a coefficient's size taken as at least 86 μV/K and at most 500.", "The undoped values hang on the gap, and the coefficient above all on the assumption that electrons and holes have the same relaxation time. At 900 K they hold only for a perfect crystal, since a real one's defects can outnumber so few carriers. At 300 and 600 K so few carriers cross the gap that they aren't given.", "The highest power factor is sought among the dopings of 10¹⁷ to 10²¹ per cm³ that give the coefficient the carriers' own sign, and leave the Fermi level within 0.5 eV of the gap. At 300, 600 and 900 K it is still rising at one of those limits. At 300 K its coefficient is under 100 μV/K in size, so the carriers' own conduction of heat would leave a poor thermoelectric."]}, "run_times": {"this_property": ["r²SCAN+SOC single point with band energies, 3 runs (16 atoms, 24 k-points): from 44 s (bands at 30 k-points) to 3.4 min (bands at 111 k-points) on 16 vCPUs (Intel Xeon), summing to 5.3 min.", "r²SCAN+SOC single point with band energies, 4 runs (16 atoms, 24 k-points, bands at 179 k-points): 1.7 to 6.0 min each on 16 vCPUs (Intel Xeon), summing to 12 min.", "BoltzTraP2, band interpolation and Boltzmann transport, 3 runs (16 atoms, 16 bands): from 11 s (473 irreducible k-points) to 17 s (900 irreducible k-points) on 4 vCPUs (Intel Xeon), summing to 42 s.", "Together these used 4.8 vCPU-hours."]}}